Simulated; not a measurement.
{"formula": "ZnGa2Te3Se", "space_group": "P1", "property": "electronic permittivity and Born charges", "method": {"name": "HSE06 perturbation theory, with the ions held, on the structure from r²SCAN+rVV10", "program": "dft", "known_error": "In our tests of HSE06 on 19 crystals without moments, the electronic permittivity was typically 2% from the measured one, and at worst 35% too low."}, "notes": ["The indices and the reflectance, at normal incidence, hold well below the gap and above the vibrations, and the polarisability is by Clausius and Mossotti's relation. A single permittivity is a mean over directions, and the single index and the reflectance follow from the mean electronic permittivity. The principal indices are listed lowest first, and the birefringence is their spread.", "Tensors have x along a and y in the plane of a and b, and a Born tensor is that of the atom at its site's listed position, with a row for each direction of the field. An element's sites are numbered in the structure's order.", "The structure's stability wasn't tested in HSE06.", "The values leave out spin–orbit coupling.", "The remaining notes are on the crystal's structure and ground state.", "The gap in r²SCAN+rVV10 is typically 20 to 30% too narrow, by our tests.", "With spin–orbit coupling a gap in r²SCAN+rVV10 is usually too narrow, so it needn't be nearer the real one than the gap without."], "caution": "Some of these results are doubtful; see the notes after them.", "structure": {"cell": {"a": 5.868, "b": 5.879, "c": 7.085, "alpha": 114.37, "beta": 113.48, "gamma": 90.86}, "sites": [["Zn", "1a", 0, 0, 0], ["Ga", "1a", 0.5206, 0.5226, 0.0012], ["Ga", "1a", 0.7549, 0.2819, 0.5158], ["Te", "1a", 0.1411, 0.121, 0.735], ["Te", "1a", 0.3788, 0.88, 0.2753], ["Te", "1a", 0.9136, 0.4189, 0.2733], ["Se", "1a", 0.6231, 0.6417, 0.7478]], "relaxed_in": "r²SCAN+rVV10", "starting_structure": "a calculated one from the Open Quantum Materials Database"}, "values": {"electronic_permittivity": 8.09, "refractive_index": 2.84, "principal_refractive_indices": [2.795, 2.853, 2.882], "birefringence": 0.087, "reflectance_below_the_gap": 0.23, "electronic_polarisability_Å3_per_formula_unit": 33.5, "electronic_permittivity_tensor": [[8.07, 0.1, -0.15], [0.1, 8.0, 0.15], [-0.15, 0.15, 8.19]], "born_charges_e": [{"site": "Zn", "mean": 2.09, "tensor": [[2.16, -0.35, 0], [0.36, 2.23, 0.04], [-0.04, -0.06, 1.88]]}, {"site": "Ga1", "mean": 2.59, "tensor": [[2.65, 0.54, -0.04], [-0.57, 2.57, 0.01], [0.1, 0.03, 2.56]]}, {"site": "Ga2", "mean": 2.59, "tensor": [[2.41, -0.22, -0.02], [0.23, 2.42, 0], [0.02, 0.03, 2.95]]}, {"site": "Te1", "mean": -1.67, "tensor": [[-1.82, -0.44, -0.26], [-0.44, -1.52, 0.29], [-0.37, 0.45, -1.67]]}, {"site": "Te2", "mean": -1.66, "tensor": [[-1.52, 0.44, -0.6], [0.4, -1.81, -0.46], [-0.46, -0.34, -1.66]]}, {"site": "Te3", "mean": -1.71, "tensor": [[-1.58, 0.45, 0.37], [0.43, -1.81, 0.51], [0.25, 0.28, -1.75]]}, {"site": "Se", "mean": -2.22, "tensor": [[-2.3, -0.42, 0.55], [-0.41, -2.07, -0.39], [0.51, -0.39, -2.31]]}]}, "ground_state": {"method": "r²SCAN+rVV10", "program": "dft", "energy_above_hull_meV_per_atom": 12, "magnetic_order": "none"}, "notes_on_the_results": {"notes": ["Where the gap without exact exchange is narrow or closed, as it is here, HSE06's electronic permittivity can be far off."]}, "run_times": {"this_property": ["HSE06 single point (7 atoms, 3×3×3 k-mesh): 16 s on 16 vCPUs (AMD EPYC).", "HSE06 DFPT permittivity and Born charges with their ground state (7 atoms, 3×3×3 k-mesh, 6×6×6 k-mesh for the field's response in a reduced basis, 8×8×8 k-mesh for the sum of the electric susceptibility, 2×2×2 k-mesh for the exact exchange in that response): 15 min on 32 vCPUs (AMD EPYC).", "Together these used 7.8 vCPU-hours."]}}